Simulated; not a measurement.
{"formula": "CdZnSe2", "space_group": "P-4m2", "property": "point defect", "of": {"defect": "Ni on Zn's site"}, "method": {"name": "r²SCAN+rVV10 supercell at one k-point, searched from several starting structures in PBEsol, corrected for its size, and set against HSE06's band edges", "program": "VASP 6.6.1, with our DFT code for the band edges and the permittivity, and pydefect 0.10.1 for the correction", "known_error": "Twenty-nine levels of Ti to Cu, nearly all in tetrahedral semiconductors, were 0.2 eV from measured ones on average, but both in gaps of over 3.5 eV were 0.8 too high; formation energies were 0.5 eV off for Schottky and Frenkel pairs, nearly all in halides, and a like calculation of neutral oxygen vacancies was 0.8 eV off."}, "notes": ["Charges from +4 to −2 were calculated, in a supercell of 48 atoms whose images lie 11.0 Å apart. There, at one mean-value k-point, away from Γ, VASP relaxed 29 defect structures with PBEsol, and then, with r²SCAN+rVV10, the best at each charge that the defect held. A relaxation stops, often at its first step in the second functional, once it is predicted to gain under 4 meV more in the first or 8 meV in the second, and that gain is counted. One that runs out of steps may have up to 50 meV left. The size correction (after Kumagai and Oba) uses a static permittivity of 9.6 to 9.8 by axis.", "Where Ni has a partly filled d or f shell, its levels are less sure, since r²SCAN misplaces such a shell.", "The remaining notes are on the crystal's structure and ground state.", "The gap in r²SCAN+rVV10 is typically 20 to 30% too narrow, by our tests."], "caution": "Some of these results are doubtful; see the notes after them.", "structure": {"cell": {"a": 4.125, "c": 5.939}, "sites": [["Cd", "1a", 0, 0, 0], ["Zn", "1c", 0.5, 0.5, 0.5], ["Se", "2g", 0, 0.5, 0.2739]], "relaxed_in": "r²SCAN+rVV10", "starting_structure": "a calculated one from the Materials Project"}, "values": {"host_band_gap_eV": 1.84, "stable_charges": [1, 0, -1], "transition_levels": [{"charges": "+1/0", "above_valence_band_eV": 0.18, "below_conduction_band_eV": 1.66}, {"charges": "0/-1", "above_valence_band_eV": 1.76, "below_conduction_band_eV": 0.08}], "formation_energy_with_fermi_level_at_valence_band_top_eV": {"+1": 0.34, "0": 0.53, "-1": 2.29}, "formation_energy_with_fermi_level_in_mid_gap_eV": 0.53, "growth_for_these_energies": {"favours_the_defect": "most", "chemical_potentials_from_elements_at_0_K_eV": {"Ni": -0.04, "Zn": -0.97}, "in_equilibrium_with": ["the phases into which the crystal would decompose, in its place", "solid CdSe from the Materials Project", "solid NiSe from the Materials Project"]}, "unpaired_electrons": {"+1": 3, "0": 2, "-1": 1}, "capture_of_a_carrier": {"charge_before": 1, "captures": "electron", "zero_phonon_line_eV": 1.66, "relaxation_energy_eV": 0.23, "mean_phonon_energy_meV": 20, "huang_rhys_factor": 11.7, "classical_barrier_to_nonradiative_capture_eV": 2.15, "emission_peak_if_radiative_eV": 1.42, "emission_width_at_300_K_eV": 0.27}}, "ground_state": {"method": "r²SCAN+rVV10", "program": "our DFT code", "energy_above_hull_meV_per_atom": 14, "magnetic_order": "none"}, "notes_on_the_results": {"notes": ["Aligned by the mean electrostatic potential, HSE06's valence-band top lies 0.29 eV below r²SCAN+rVV10's, and its conduction-band bottom 0.26 eV above r²SCAN+rVV10's, whose gap is 1.29 eV with the supercell's settings. Unless it is said below, a deep level stays put while those edges move, so its depth changes by that edge's shift.", "At a charge of 0, with two unpaired electrons and 81% of the atoms' spin on one Ni, it has 4 Se at 2.39 to 2.43 Å, where Zn had 4 Se at 2.46 Å. At a charge of −1, with one unpaired electron and 91% of the atoms' spin on one Ni, it has 4 Se at 2.37 to 2.41 Å, where Zn had 4 Se at 2.46 Å. At a charge of +1, with three unpaired electrons and 59% of the atoms' spin on one Ni, it has 4 Se at 2.37 Å, where Zn had 4 Se at 2.46 Å.", "These energies put the crystal 14 meV per atom above its competing phases of other formulas, which is within the functional's error, so it is taken as level with them, which narrows the chemical potentials' range or fixes them.", "At a charge of +1 the defect can capture an electron from the conduction-band bottom, which frees 1.66 eV. The atoms then move, by 2.8 amu^½ Å in mass-weighted distance, and give 0.23 eV to phonons, so the emission peaks at 1.42 eV. Of that relaxation, 0.08 eV is the correction for the cell's size, mostly for the ions' polarisation beyond it. The motion and its forces are only those within the cell. By the forces that set off that motion, the phonons' mean energy is 20 meV, and so the Huang–Rhys factor is 12. That makes the band 0.16 eV wide at half its height in the cold, and 0.27 eV at 300 K. The two states' parabolas cross 2.1 eV up, which is the classical barrier to capture without light. Any error in HSE06's gap passes into these energies. Stiff modes rule the phonons' mean energy, so the Huang–Rhys factor is a lower bound. This isn't the light of a transition within Ni's own d or f shells, which wasn't calculated. In our tests in GaN, this method's emission peaks were 0.15 to 0.9 eV too low.", "These numbers aren't settled, and are only for information. With the Fermi level at the valence-band top, the formation energy came out at 2.56 eV at a charge of +4.", "With the Fermi level at the valence-band top, the formation energy is 1.35 eV at a charge of +2 and 5.15 eV at −2. By these runs those charges are never stable, and in a larger cell the defect may not keep them.", "The level (+1/0) lies inside r²SCAN's own valence band, and would leave the gap if it moved with that edge to HSE06's. The level (0/−1) lies inside r²SCAN's own conduction band, and would leave the gap if it moved with that edge to HSE06's. The level (0/−1) lies so near the conduction-band bottom that the charge −1 may not be stable. An electron that might trap itself beside it wasn't sought. Only the nearest neighbours are listed, so longer bonds may be left out.", "The remaining notes are on the crystal's structure and ground state.", "Another structure of this formula, one built by analogy in space group I-42d, lies 10 meV per atom below the crystal."]}, "run_times": {"this_property": ["Our DFT code, r²SCAN single point, 2 runs (4 atoms): 8 s (96 k-points) and 8 s (392 k-points) on 4 vCPUs (AMD EPYC).", "Our DFT code, r²SCAN single point with band energies, 3 runs (4 atoms): from 6 s (96 k-points, bands at 3 k-points) to 13 s (245 k-points, bands at 4 k-points) on 4 vCPUs, summing to 28 s.", "Our DFT code, HSE06 single point (4 atoms, 245 k-points): 20 s on 16 vCPUs (AMD EPYC).", "Our DFT code, r²SCAN DFPT Γ-point phonons, permittivity and Born charges with their ground state (4 atoms, 216 k-points, 1,000-point k-mesh for the density and further k-points of its own for the field's response): 3.3 min on 4 vCPUs (Intel Xeon).", "pydefect, finite-size charge corrections, 34 runs: 2 to 3 s each on 4 vCPUs, summing to 86 s.", "Its runs, timed or not, include those on the perfect crystal, and any on an element, but not those behind its hull of competing phases."]}}